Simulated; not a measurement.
{"material": "Fm-3m Ni(111) on P6₃/mmc Pt₂Si₃(0001)", "family": "joints between two conductors", "design": {"substrate": "Pt2Si3", "film": "Ni", "fit": 1}, "method": "One abrupt interface between two stoichiometric slabs in vacuum, at 0 K, with the film strained to the substrate. Indices are on the axes of each space group's standard setting. Each crystal was relaxed beforehand in r²SCAN+rVV10 in VASP. The learned potential PET-MAD ranked its faces and endings, and with D3 chose the arrangement, and but for magnetic metals and some other magnets set the film's thinning and inner displacements and each slab's far face, which DFT holds as they are. r²SCAN+rVV10 in our DFT code (PAW, 480 eV, dipole correction) relaxed up to 6 Å on each side of the interface, and the same atoms of each slab alone, for up to three pairs of endings. The values are those of the pair with the highest work of separation less the cost of its two cuts, which is the potential's less what the bare slabs gain in DFT.", "check_against_measurements": {"summary": "The works were compared with published values for 30 pairs. The 6 pairs of solid elements, whose values rest on estimated surface energies, were 0.27 J/m² off (root mean square), but the 24 of a metal on a carbide, nitride or boride, mostly measured as liquid drops and then raised by 28% (the median by which the solid metals' calculated surface energies exceed their liquids' measured surface tensions), were 1.3 J/m² too high on average, and their differences hardly beat predicting none (1.15 against 1.26 J/m²). The work functions of 41 faces, nearly all of elements, were 0.31 eV off, and 0.11 eV too low on average. Works between other compounds, and the distance, are unchecked. About a fifth of the library was added after this comparison: most of its magnets, ordered alloys and semimetals, every crystal of over 24 atoms, and those with Pr, Nd or a noble gas.", "properties": {"work of separation": {"bar": "missed, with an error in a change of 1.18 J/m², against a bar of 0.45 and 1.44 for predicting no change", "least_change_taken_as_resolved": "1.45 J/m²"}, "contact potential": {"bar": "missed, with an error in a change of 0.41 eV, against a bar of 0.30 and 0.82 for predicting no change", "least_change_taken_as_resolved": "0.45 eV"}}}, "warnings": ["Nothing tests how far the two crystals would react in time, or whether this interface could be grown. Other faces, endings or oxygen contents can give very different values."], "substrate": {"formula": "Pt2Si3", "space_group": "P6_3/mmc", "lattice_lengths_A": [3.903, 3.903, 12.003], "face": "(0001)", "cells_in_the_ending": 1, "outer_planes_before_relaxing": "Si, Pt at 0.9 Å, Si at 2.2 Å", "on_the_relaxed_bare_face": "each element's outermost atom lies at a depth of 0.0 Å for Si and 0.7 Å for Pt", "bare_work_function_eV": 4.36}, "film": {"formula": "Ni", "space_group": "Fm-3m", "lattice_lengths_A": [3.469, 3.469, 3.469], "face": "(111)", "cells_in_the_ending": 1, "outer_planes_before_relaxing": "Ni, Ni at 2.0 Å", "note": "The lattice lengths are the unstrained crystal's, and the bare levels the strained film's.", "bare_work_function_eV": 4.78}, "fit": "7 cells of Ni(111) on 3 of Pt₂Si₃(0001), with [2-31] along [1-100], in 39.6 Å² and 72 atoms; the film is strained by +4.2% and +4.2% in the plane and −4.6% along its normal", "values": {"work_of_separation_J_per_m2": 3.66, "shortest_distance_across_A": 2.16, "contact_potential_eV": 0.42}, "standard_errors": {"work_of_separation_J_per_m2": 0.03, "contact_potential_eV": 0.09, "shortest_distance_across_A": 0.02}, "definitions": {"work_of_separation_J_per_m2": "The energy to part the interface into two relaxed slabs, with the film still strained.", "shortest_distance_across_A": "The shortest distance between an atom of the substrate and one of the film.", "contact_potential_eV": "The film's work function less the substrate's, on the bare faces that join.", "standard_errors": "Rough allowances for tied endings, a field in a slab, charge in r²SCAN's bands or a semimetal's gap on the k-mesh. They aren't statistical, and leave out the method's own error."}, "search": ["the learned potential PET-MAD, with D3's dispersion, relaxed 48 placings of 3 pairs of endings, and has a work of separation of 4.07 J/m² for this one", "Pt₂Si₃ ends, before relaxing and in one cell of its face, in Si, Pt at 0.9 Å, Si at 2.2 Å", "in the search, ferromagnetic Ni kept its bulk's structure throughout"], "other_endings": ["in the same DFT with Pt₂Si₃ ending in Si, Pt at 1.4 Å, Si at 2.2 Å, which ranks 0.13 J/m² behind: contact potential +0.61 eV and work of separation 3.59 J/m², with a bare work function of 4.17 eV for Pt₂Si₃ and Ni–Si nearest across (its joined cell's furthest atom, of Si, moved 0.43 Å)", "in the same DFT with Pt₂Si₃ ending in Pt, Si at 0.9 Å, Si at 2.4 Å, which ranks 0.83 J/m² behind: contact potential +0.13 eV and work of separation 2.91 J/m², with a bare work function of 4.65 eV for Pt₂Si₃ and Ni–Pt nearest across (its joined cell's furthest atom, of Ni, moved 0.33 Å)", "another pair of endings ties with the first, in this ranking or in the potential's alone, so its values could have come first"], "bonding": "shortest distance across 2.16 Å (Ni–Si, the film's atom first); contacts within 1.17 times their covalent radii and 0.7 Å of both atoms' shortest: Ni–Si 22.7 per nm² at 2.16–2.73 Å, Ni–Pt 10.1 per nm² at 2.66–2.77 Å", "structure": {"cell_A": [[0.0, 6.759, 0.0], [-5.854, -3.38, 0.0], [0.0, 0.0, 34.56]], "symbols": "Si Pt Si Pt Si Si Pt Si Pt Si Si Pt Si Pt Si Si Pt Si Pt Si Si Pt Si Pt Si Si Pt Si Pt Si Ni Ni Ni Ni Ni Ni Ni Ni Ni Ni Ni Ni Ni Ni Ni Ni Ni Ni Ni Ni Ni Ni Ni Ni Ni Ni Ni Ni Ni Ni Ni Ni Ni Ni Ni Ni Ni Ni Ni Ni Ni Ni", "substrate_atoms": 30, "positions_from_the_learned_potential_A": [[-1.94, 1.15, 6.58], [-3.89, 2.27, 7.26], [-3.9, 0.02, 8.5], [-3.91, 2.25, 9.97], [-1.96, 1.13, 10.84], [-3.93, 2.25, 12.39], [-1.99, 1.14, 13.33], [-3.95, 0.03, 14.32], [-1.09, 1.07, 16.05], [-3.27, 1.94, 16.67], [-3.89, -2.23, 6.58], [-5.85, -1.11, 7.26], [-5.85, -3.36, 8.5], [-0.01, 2.25, 9.97], [-3.91, -2.25, 10.84], [-0.07, 2.25, 12.35], [-3.98, -2.2, 13.19], [-5.77, 3.34, 14.26], [-3.63, 4.19, 15.88], [-5.08, -0.83, 16.71], [-5.85, 1.15, 6.58], [-1.94, -1.11, 7.26], [-1.95, 3.4, 8.5], [-1.96, -1.13, 9.97], [-0.01, 4.51, 10.84], [-1.99, -1.1, 12.37], [-0.11, 4.46, 13.24], [-1.59, 3.24, 14.9], [-5.49, 1.39, 15.93], [-1.92, 5.6, 16.66], [-1.02, 0.5, 27.98], [-2.14, -0.47, 26.07], [-2.41, 0.98, 24.16], [-1.02, 0.5, 22.25], [-2.14, -0.47, 20.34], [-2.41, 0.98, 18.42], [-4.37, -2.4, 27.98], [-5.48, 3.4, 26.07], [-5.76, -1.92, 24.16], [-4.37, -2.4, 22.25], [-5.48, 3.4, 20.34], [-5.76, -1.92, 18.42], [-5.2, 1.95, 27.98], [-0.46, 4.36, 26.07], [-0.74, 5.81, 24.16], [-5.2, 1.95, 22.25], [-0.46, 4.36, 20.34], [-0.74, 5.81, 18.42], [-1.86, 4.84, 27.98], [-2.97, 3.88, 26.07], [-3.25, -1.43, 24.16], [-1.86, 4.84, 22.25], [-2.97, 3.88, 20.34], [-3.25, -1.43, 18.42], [-2.69, 2.43, 27.98], [-3.81, 1.46, 26.07], [-4.09, 2.91, 24.16], [-2.69, 2.43, 22.25], [-3.81, 1.46, 20.34], [-4.09, 2.91, 18.42], [-3.53, 0.02, 27.98], [-4.64, -0.95, 26.07], [-4.92, 0.5, 24.16], [-3.53, 0.02, 22.25], [-4.64, -0.95, 20.34], [-4.92, 0.5, 18.42], [-0.18, 2.91, 27.98], [-1.3, 1.95, 26.07], [-1.58, 3.4, 24.16], [-0.18, 2.91, 22.25], [-1.3, 1.95, 20.34], [-1.58, 3.4, 18.42]], "relaxed_positions_A": [[-1.94, 1.15, 6.58], [-3.89, 2.27, 7.26], [-3.9, 0.02, 8.5], [-3.91, 2.25, 9.97], [-1.96, 1.13, 10.84], [-3.93, 2.24, 12.4], [-2.0, 1.1, 13.31], [-3.92, -0.01, 14.38], [-1.19, 1.13, 16.01], [-3.33, 2.01, 16.69], [-3.89, -2.23, 6.58], [-5.85, -1.11, 7.26], [-5.85, -3.36, 8.5], [-0.01, 2.25, 9.97], [-3.91, -2.25, 10.84], [-0.08, 2.23, 12.36], [-3.99, -2.22, 13.19], [-5.79, 3.34, 14.29], [-3.62, 4.28, 15.87], [-5.18, -0.86, 16.73], [-5.85, 1.15, 6.58], [-1.94, -1.11, 7.26], [-1.95, 3.4, 8.5], [-1.96, -1.13, 9.97], [-0.01, 4.51, 10.84], [-2.0, -1.13, 12.38], [-0.09, 4.44, 13.24], [-1.7, 3.25, 14.74], [-5.49, 1.37, 15.92], [-1.85, 5.63, 16.68], [-1.02, 0.5, 28.1], [-2.13, -0.47, 26.18], [-2.41, 0.98, 24.27], [-1.04, 0.51, 22.31], [-2.14, -0.48, 20.35], [-2.38, 0.93, 18.38], [-4.36, -2.4, 28.1], [-5.48, 3.4, 26.18], [-5.76, -1.91, 24.27], [-4.34, -2.38, 22.31], [-5.48, 3.4, 20.43], [-5.83, -1.97, 18.49], [-5.2, 1.95, 28.1], [-0.46, 4.36, 26.18], [-0.74, 5.81, 24.27], [-5.2, 1.93, 22.31], [-0.47, 4.35, 20.37], [-0.64, 5.79, 18.46], [-1.85, 4.84, 28.1], [-2.97, 3.88, 26.18], [-3.25, -1.43, 24.27], [-1.86, 4.85, 22.32], [-2.94, 3.89, 20.35], [-3.32, -1.43, 18.34], [-2.69, 2.43, 28.1], [-3.81, 1.46, 26.18], [-4.08, 2.91, 24.27], [-2.69, 2.43, 22.32], [-3.79, 1.48, 20.36], [-4.1, 3.01, 18.47], [-3.53, 0.02, 28.1], [-4.64, -0.95, 26.18], [-4.92, 0.5, 24.27], [-3.53, 0.02, 22.3], [-4.65, -0.93, 20.35], [-4.89, 0.58, 18.39], [-0.18, 2.91, 28.1], [-1.3, 1.95, 26.18], [-1.58, 3.4, 24.27], [-0.18, 2.91, 22.31], [-1.31, 1.97, 20.37], [-1.57, 3.4, 18.32]], "largest_force_eV_per_A": 0.048}, "run_times": ["structure search with the learned potential PET-MAD and D3 (72 atoms): 186 s on 16 vCPUs (AMD EPYC).", "r²SCAN+rVV10 relaxation of a slab in our DFT code, 7 runs (30 to 72 atoms): 66 to 1,504 s each on 16 vCPUs (Intel Xeon).", "r²SCAN+rVV10 single point of a slab in our DFT code, 7 runs (30 to 72 atoms): 41 to 857 s each on 16 vCPUs (AMD EPYC, Intel Xeon)."]}